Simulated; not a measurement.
{"formula": "BaWO4", "space_group": "P2_1/c", "property": "relaxed structure and formation energy", "method": {"name": "r²SCAN", "program": "dft", "known_error": "On oxides and halides in our tests, it missed measured formation enthalpies by 0.07 eV per atom and volumes by 1% on average. Its competing phases and elements may have used any of our builds. Put on one zero, their energies agreed within 0.13 meV per atom in nine of ten, but about one magnetic run in fifty ended in another state."}, "notes": ["A learned potential took the relaxation's first steps, and DFT finished it. No distortion of lower symmetry was looked for, except any that an order of spins or orbitals brings, so the crystal may be unstable against one.", "The values with spin–orbit coupling rest on a further run, with no atom moved. All the others leave it out.", "The hull is built from a list of measured and predicted phases of these elements, in the same method. Most of those were relaxed by a learned potential and then loosely by DFT, which in a few left the potential's cell as it was.", "In our tests the cohesive energies of 22 transition metals missed by 0.4 eV per atom on average, and a compound carries its elements' errors in proportion.", "A label such as Ba1 counts that element's sites, in the structure's order.", "The formation energy is relative to bcc Ba, bcc W and O₂ molecules.", "A real form can lie above another if it is made at high pressure or temperature. DFT can also misrank two forms, as r²SCAN puts rutile above anatase, and hcp Co above bcc.", "In a wide-gap oxide of Ti, V, Nb, Ta, Mo or W, the gap in r²SCAN is typically 0 to 15% below the measured edge of absorption, by our tests."], "values": {"formation_energy_eV_per_atom": -2.84, "energy_above_hull_meV_per_atom": 35, "cohesive_energy_eV_per_atom": 6.4, "band_gap_eV": 4.11, "gap_is_direct": false, "least_direct_gap_eV": 4.19, "density_g_per_cm3": 7.18, "volume_Å3_per_atom": 14.85, "magnetic_order": "none", "formation_energy_with_spin_orbit_eV_per_atom": -2.831, "band_gap_with_spin_orbit_eV": 4.05, "least_direct_gap_with_spin_orbit_eV": 4.14, "dimensions_of_bonding": 3, "is_polar": false, "nearest_neighbours_Å": {"W–O": 1.76, "Ba–O": 2.57}, "neighbours": {"Ba1": "10 O at 2.68 to 3.19 Å [1 more O at 3.42 Å]", "Ba2": "11 O at 2.57 to 3.52 Å [1 more O at 3.89 Å]", "W1": "6 O at 1.79 to 2.21 Å [WO₆ octahedron, uneven bonds, angles 71 to 104°]", "W2": "6 O (5 at 1.76 to 2.09 and 1 at 2.37 Å) [WO₆ octahedron, uneven bonds, angles 74 to 101°]", "O1 and O8": "2 W at 1.94 to 2.15 Å (106 to 109° apart) and 2 Ba at 2.57 to 2.85 Å", "O2 and O6": "1 W at 1.80 to 1.81 Å and 3 Ba at 2.65 to 3.07 Å", "O3": "2 W at 1.83 and 2.37 Å (160° apart) and 1 Ba at 2.73 Å", "O4": "1 W at 1.79 Å and 4 Ba at 2.73 to 3.52 Å", "O5": "2 W at 1.85 and 2.21 Å (146° apart) and 2 Ba at 2.77 and 3.11 Å", "O7": "1 W at 1.76 Å and 2 Ba at 2.81 and 3.06 Å"}, "shortest_distances_of_other_pairs_Å": {"W–W": 3.22, "Ba–W": 3.62, "Ba–Ba": 3.9}, "lowest_mixture_of_other_formulas": [{"formula": "Ba3W2O9", "space_group": "R-3c", "share_of_atoms": 0.778, "formation_energy_eV_per_atom": -2.919, "structure_is_from": "the Materials Project"}, {"formula": "WO3", "space_group": "Pbcn", "share_of_atoms": 0.222, "formation_energy_eV_per_atom": -2.313, "structure_is_from": "the Materials Project"}], "energy_above_that_mixture_meV_per_atom": -56}, "measured": ["Measured on BaWO4 (tetragonal, I41/a): density 6.4 g/cm³.", "Measured on BaWO4 (I41/a): formation enthalpy -402 kcal/mol (298 K).", "Measured on BaWO4 (I41/a): formation enthalpy -407.7 kcal/mol, or -2.947 eV/atom (298 K)."], "structure": {"cell": {"a": 7.513, "b": 7.168, "c": 14.758, "beta": 116.23}, "sites": [["Ba", "4e", -0.0002, 0.1539, 0.1574], ["Ba", "4e", 0.4969, 0.5633, 0.8536], ["W", "4e", 0.0112, 0.1563, 0.4186], ["W", "4e", 0.4269, 0.5546, 0.5838], ["O", "4e", 0.1237, 0.0736, 0.5746], ["O", "4e", 0.1437, 0.7515, 0.7056], ["O", "4e", 0.1606, 0.1358, 0.974], ["O", "4e", 0.1779, 0.0232, 0.3875], ["O", "4e", 0.2235, 0.7264, 0.5465], ["O", "4e", 0.3797, 0.0856, 0.1718], ["O", "4e", 0.374, 0.1885, 0.83], ["O", "4e", 0.4223, 0.635, 0.4464]], "relaxed_in": "r²SCAN", "before_relaxation": {"source": "a calculated one from the Materials Project", "space_group": "P2_1/c", "cell": {"a": 7.632, "b": 7.29, "c": 15.001, "beta": 116.18}, "sites": [["Ba", "4e", 0.0028, 0.1592, 0.16], ["Ba", "4e", 0.4911, 0.5642, 0.8514], ["W", "4e", 0.013, 0.1596, 0.4222], ["W", "4e", 0.4163, 0.5506, 0.579], ["O", "4e", 0.1269, 0.073, 0.5755], ["O", "4e", 0.1355, 0.7491, 0.7045], ["O", "4e", 0.1683, 0.1303, 0.9746], ["O", "4e", 0.1811, 0.0227, 0.3914], ["O", "4e", 0.21, 0.7238, 0.5445], ["O", "4e", 0.3787, 0.0871, 0.1722], ["O", "4e", 0.3876, 0.1918, 0.8353], ["O", "4e", 0.418, 0.6347, 0.4449]]}}, "notes_on_the_results": {"notes": ["Through its 10 O, Ba1 shares faces with 3 Ba and 1 W, edges with 3 Ba and 4 W, and corners with 2 Ba and 3 W. Through its 11 O, Ba2 shares faces with 3 Ba and 2 W, edges with 4 Ba and 3 W, and corners with 2 Ba and 3 W. Through its 6 O, W1 shares a face with 1 Ba, edges with 5 Ba and 1 W, and corners with 2 Ba and 2 W (W–O–W 146 to 160°). Through its 6 O, W2 shares faces with 2 Ba, edges with 2 Ba and 1 W, and corners with 4 Ba and 2 W (W–O–W 146 to 160°).", "The crystal lies 35 meV per atom above another structure of this formula, one from the Materials Project in space group I4_1/a. That structure has a formation energy of −2.875 eV per atom and 16.9 Å³ per atom, and is listed with 12 atoms in its primitive cell. On its own mesh of k-points, that structure's gap is 5.3 eV in r²SCAN. The Materials Project or the COD lists a sample in that space group.", "The relaxed crystal is itself among the listed phases, one from the Materials Project, and the Materials Project or the COD lists a sample in its space group.", "No moments survive from a start with parallel spins.", "The band gap is indirect, from Γ to a point near k = (0.5, 0.37, 0). The least direct gap lies at a point near k = (0.5, 0.36, 0). Here k is in the reciprocal axes of the conventional cell."]}, "run_times": {"relaxation_and_ground_state": ["The learned potential PET-MAD, first guess at the structure, which DFT may not use (48 atoms): 15 s on 4 vCPUs (AMD EPYC).", "r²SCAN single point, 2 runs (48 atoms): 18 s (18 k-points, spin-polarised) and 20 s (60 k-points) on 16 vCPUs (AMD EPYC).", "r²SCAN single point (48 atoms, 8 k-points): 36 s on 4 vCPUs (Intel Xeon).", "r²SCAN relaxation (48 atoms, 18 k-points, 7 steps): 19 s on 16 vCPUs (AMD EPYC).", "r²SCAN single point with band energies, 2 runs (48 atoms, 18 k-points): 18 s (bands at 16 k-points) and 41 s (bands at 67 k-points) on 16 vCPUs (AMD EPYC).", "r²SCAN+SOC single point with band energies (48 atoms, 8 k-points, bands at 13 k-points): 44 s on 16 vCPUs (AMD EPYC).", "Together these used 46 vCPU-minutes."]}}